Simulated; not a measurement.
{"formula": "K3Ca(PO4)2", "space_group": "C2/m", "property": "relaxed structure and formation energy", "method": {"name": "r²SCAN", "program": "dft", "known_error": "On oxides and halides in our tests, it missed measured formation enthalpies by 0.07 eV per atom and volumes by 1% on average. Its competing phases and elements may have used any of our builds. Put on one zero, their energies agreed within 0.13 meV per atom in nine of ten, but about one magnetic run in fifty ended in another state."}, "notes": ["A learned potential took the relaxation's first steps, and DFT finished it. No distortion of lower symmetry was looked for, except any that an order of spins or orbitals brings, so the crystal may be unstable against one.", "The hull is built from a list of measured and predicted phases of these elements, in the same method. Most of those were relaxed by a learned potential and then loosely by DFT, which in a few left the potential's cell as it was.", "A label such as K1 counts that element's sites, in the structure's order.", "The formation energy is relative to bcc K, fcc Ca, black P (measured enthalpies usually start from red P or else from white P, which lies higher) and O₂ molecules.", "Our list of phases has no other structure of this formula, so none was compared.", "Where the moments lie on non-metals, the gap in r²SCAN can be far narrower than a hybrid functional's.", "r²SCAN can choose the wrong magnetic order, or give one to a crystal that really has none."], "caution": "Some of these results are doubtful; see the notes after them.", "structure": {"cell": {"a": 9.92, "b": 5.69, "c": 7.366, "beta": 96.02}, "sites": [["K", "2a", 0, 0, 0], ["K", "4i", 0.3291, 0, 0.3087], ["Ca", "2c", 0, 0, 0.5], ["P", "4i", 0.3469, 0, 0.7559], ["O", "4i", 0.1915, 0, 0.7158], ["O", "4i", 0.3761, 0, 0.9679], ["O", "8j", 0.0928, 0.279, 0.3242]], "relaxed_in": "r²SCAN", "before_relaxation": {"source": "a calculated one from the Alexandria database", "space_group": "P-3m1", "cell": {"a": 5.798, "c": 7.597}, "sites": [["K", "1a", 0, 0, 0], ["K", "2d", "1/3", "2/3", 0.2986], ["Ca", "1b", 0, 0, 0.5], ["P", "2d", "1/3", "2/3", 0.7504], ["O", "2d", "1/3", "2/3", 0.9536], ["O", "6i", 0.1873, 0.8127, 0.682]]}}, "values": {"formation_energy_eV_per_atom": -2.547, "energy_above_hull_meV_per_atom": 32, "cohesive_energy_eV_per_atom": 4.99, "band_gap_eV": 0.81, "gap_is_direct": false, "least_direct_gap_eV": 0.9, "density_g_per_cm3": 2.79, "volume_Å3_per_atom": 14.77, "magnetic_order": "ferromagnetic", "kind_of_order_is_decided_in_this_method": false, "net_moment_μB_per_formula_unit": 1.0, "dimensions_of_bonding": 3, "is_polar": false, "nearest_neighbours_Å": {"P–O": 1.54, "Ca–O": 2.3, "K–O": 2.6}, "neighbours": {"K1": "10 O (4 at 2.93, 2 at 2.97 and 4 at 3.10 Å)", "K2": "9 O at 2.60 to 3.01 Å [1 more O at 3.42 Å]", "Ca": "6 O (4 at 2.30 and 2 at 2.35 Å) [CaO₆ octahedron]", "P": "4 O (3 at 1.54 and 1 at 1.56 Å)", "O1": "1 P at 1.54 Å, 1 Ca at 2.35 Å and 3 K (2 at 2.86 and 1 at 2.97 Å)", "O2": "1 P at 1.56 Å and 3 K (1 at 2.60 and 2 at 3.10 Å)", "O3": "1 P at 1.54 Å, 1 Ca at 2.30 Å and 4 K at 2.84 to 3.01 Å"}, "shortest_distances_of_other_pairs_Å": {"K–P": 3.28, "K–Ca": 3.53, "K–K": 3.78}, "lowest_mixture_of_other_formulas": [{"formula": "K2CaP2O7", "space_group": "P2_1/c", "share_of_atoms": 0.429, "formation_energy_eV_per_atom": -2.741, "structure_is_from": "the Materials Project"}, {"formula": "K3PO4", "space_group": "Pnma", "share_of_atoms": 0.286, "formation_energy_eV_per_atom": -2.393, "structure_is_from": "the Materials Project"}, {"formula": "KCaPO4", "space_group": "Pnma", "share_of_atoms": 0.25, "formation_energy_eV_per_atom": -2.878, "structure_is_by_analogy": true}, {"formula": "O2", "space_group": "C2/m", "share_of_atoms": 0.036, "formation_energy_eV_per_atom": -0.028, "structure_is_from": "the Materials Project"}], "energy_above_that_mixture_meV_per_atom": 32}, "notes_on_the_results": {"notes": ["The crystal's relaxation began in space group P-3m1 with 14 atoms in the primitive cell, and didn't keep that symmetry.", "Through its 6 O, Ca shares corners with 6 P. Through its 4 O, P shares corners with 3 Ca. That count leaves out K.", "The magnetic order is undecided, since the lowest states are too close to rank with confidence.", "The gap depends on the order: in r²SCAN and on the same k-points, another state, with opposed spins and no net moment, has a gap that is 0.14 eV wider.", "The band gap is indirect, from Γ to the zone-boundary point k = (1, 0, −0.5). Both edges of the gap belong to the minority spin. The least direct gap within one spin lies at the zone-boundary point k = (1, 0, −0.5). Here k is in the reciprocal axes of the conventional cell."]}, "run_times": {"relaxation_and_ground_state": ["The learned potential PET-MAD, first guess at the structure, which DFT may not use (14 atoms): 13 s on 4 vCPUs (AMD EPYC).", "r²SCAN single point, 6 runs (14 atoms): from 7 s (100 k-points, light settings) to 25 s (192 k-points, spin-polarised, light settings) on 4 vCPUs, summing to 86 s.", "r²SCAN single point, 13 runs (spin-polarised): from 8 s (28 atoms, 50 k-points, light settings) to 64 s (56 atoms, 48 k-points, light settings) on 16 vCPUs, summing to 4.5 min.", "r²SCAN relaxation, 4 runs (spin-polarised): from 10 s (14 atoms, 240 k-points, 5 steps) to 56 s (28 atoms, 108 k-points, 8 steps) on 16 vCPUs (Intel Xeon), summing to 2.8 min.", "r²SCAN single point with band energies, 2 runs (14 atoms, 200 k-points, spin-polarised): 19 s (bands at 165 k-points) and 22 s (bands at 11 k-points) on 16 vCPUs.", "Together these used 2.3 vCPU-hours."]}}